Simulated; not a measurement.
{"film": "amorphous SiOCN with 11% H", "guest": "Mn", "charge": "0", "method": "Plane-wave PAW DFT in our DFT code, at Γ, in fixed periodic cells with one added atom of the guest. Many starts were proposed by a learned potential, and r²SCAN found every structure here, with a cutoff of 330 eV, coarse grids and a held total spin. Energies are single points at those structures, with a free spin and the program's search for lower electronic states, in r²SCAN, r²SCAN+rVV10 and PBEsol at 570 eV, and in HSE06 and DD-PBE0 at 510 eV. (The cutoffs are smooth, and the program's warnings quote their upper ends, 10% higher.) Another method may prefer another site, spin or path than r²SCAN's. DD-PBE0 is PBE0 with 1/ε∞ of exact exchange, here 0.36. A full shell with a wide gap was tested for a magnetic state only in r²SCAN. There is no spin–orbit coupling, and no thermal or zero-point term. A cell's highest filled and lowest empty Kohn–Sham levels are given where they lie at the guest, shifted for its images, which can put them outside the gap.", "cells": "The film is modelled by 5 periodic cells, with no surface, which were chosen from 12 for a low energy and a wide gap. Each was built from chosen groups, with no dangling bond, by Wooten, Winer and Weaire's bond switching on our own rough springs, at a chosen 2.25 g/cm³, so its chemistry is assumed, and a deposited film has more defects. The learned potential PET-MAD-S 1.6 then relaxed each, with or without a brief anneal, and kept whichever of 40 or more local disturbances lowered it, and r²SCAN+rVV10 relaxed it to zero stress. This record uses 3 of them.", "check_against_measurements": "This film and charge haven't been checked. In the method's main check, which it missed, singly charged ions' barriers in SiO₂ and As₂Se₃ were about a quarter too low. Six looser comparisons were from 56% too low to 31% too high, and four disputed or doubtful measurements were missed by factors of 2 to 9.", "known_errors": "Cells' barriers scatter by a median 21% of their mean. A missed chain leaves a barrier too high, and a missed site too low. Searched twice as hard from another seed, 11 barriers under 2.8 eV moved by a mean of 7% (37% at worst). Higher ones are usually too high: 11 moved by a mean of 12% (39% at worst), mostly downwards. The RPA, at r²SCAN's structures, differed from 113 full shells' barriers by a mean of 4%, and VASP's r²SCAN from 14 barriers by 1%. In cells four times as large, 9 barriers at charge +1 moved by a mean of 1.4%, and 3 other saddles weren't found again. Real films have rarer and deeper traps, and other defects, than a few small cells do.", "film_alone": {"atoms_in_a_cell": {"Si": 40, "O": 40, "N": 18, "C": 10, "H": 14}, "density_g_per_cm3": 2.35, "r²SCAN_permittivity_at_Γ_as_a_median_of_three_cells": {"static": 4.79, "optical": 2.75}, "gap_at_Γ_eV": {"r²SCAN": 4.75, "r²SCAN+rVV10": 4.66, "PBEsol": 4.15, "HSE06": 5.63, "DD-PBE0": 7.36}}, "definitions": "A cell's barrier is the highest top on the lowest chain of hops found that takes the guest from its lowest site to a site at least 10 Å away, and counts from the lowest site. The search, in r²SCAN, pulled the guest from the low sites in many directions, ran elastic bands between some of them, converged the saddles that mattered, and relaxed to both sides of each. The other methods were run only at the first site and r²SCAN's one or two highest tops, so they can miss their own highest. It's that atom's own barrier, with no field and no other defect. The charge is the whole cell's, and the barrier has no correction for its images. The film's strain energy is that of its atoms as they stand, with the guest taken away, over the untouched film. Its lasting change compares the last site with the first, each emptied and relaxed. Two of the film's atoms count as bonded up to 0.33 Å over their covalent radii's sum, unless both are Si, Ge, B or P and they share two or more N, O or C neighbours. A bond is listed as broken or made only if their distance also changes by over 0.5 Å, and a metal's contacts with metals, Si or Ge aren't listed.", "this_charge's_mean_energy_over_the_stablest_at_mid-gap_eV": {"r²SCAN": 0.0, "HSE06": 0.0}, "mean_barrier_eV": {"r²SCAN": 2.2, "r²SCAN+rVV10": 2.18, "PBEsol": 2.14, "HSE06": 2.25, "DD-PBE0": 2.34}, "methods_spread_percent_of_r²SCAN's": 9, "methods_agree_on_the_cells'_order": true, "rates": {"about": "log₁₀ of the rate a second of such a move, from each method's mean barrier, with an assumed prefactor of 10¹³ a second, no field, and the film and the charge unchanged. An error of 0.2 eV is 1.5 powers of ten at 400 °C.", "100 °C": {"r²SCAN": -16.7, "r²SCAN+rVV10": -16.4, "PBEsol": -15.9, "HSE06": -17.4, "DD-PBE0": -18.6, "r²SCAN's_slowest_and_fastest_cells": [-25.5, -7.1]}, "400 °C": {"r²SCAN": -3.5, "r²SCAN+rVV10": -3.3, "PBEsol": -3.0, "HSE06": -3.8, "DD-PBE0": -4.5, "r²SCAN's_slowest_and_fastest_cells": [-8.4, 1.8]}}, "by_cell": {"cell 1": {"search": "5 paths that a learned potential proposed, 255 pulls (34 of them drawing together atoms of the film that had lost a bond) and 5 bands met 124 sites and 30 converged saddles, in 9,839 force calls, of which the last 3,849 gained little or nothing.", "barrier_eV": {"r²SCAN": 1.49, "r²SCAN+rVV10": 1.47, "PBEsol": 1.45, "HSE06": 1.5, "DD-PBE0": 1.56}, "r²SCAN": {"lowest_site": {"film's_bonds_changed": {"broken": {"N–H": 2}, "made": {"H–H": 1}}, "neighbours_Å": "N 2.00, N 2.11, O 2.21, O 2.23, O 2.44", "guest's_Bader_charge_e": 1.42, "cell's_moment_μB": 5.0, "guest's_Hirshfeld_moment_μB": 4.5, "highest_filled_level": {"over_the_film's_valence_edge_eV": 1.11, "share_on_the_guest": 0.51}, "lowest_empty_level": {"over_the_film's_valence_edge_eV": 4.35, "share_on_the_guest": 0.78}, "film's_strain_energy_eV": 6.33, "atoms_within_3.6_Å_of_the_guest_xyz": "N 0.94 -1.09 -1.38; N -1.47 -1.10 1.04; O -1.87 0.72 -0.93; O 0.54 1.10 1.86; O 2.31 -0.33 0.70; Si -2.61 -0.07 0.38; Si 2.40 -1.39 -0.60; Si 1.79 -0.01 2.22; Si 0.39 -0.96 -2.96; Si -1.18 -1.31 2.72; C 0.72 -1.28 3.11; Si -0.54 1.41 3.14; N -3.02 1.26 1.40"}, "highest_top": {"distance_from_the_lowest_site_Å": 10.0, "film's_bonds_changed_since_then": {"broken": {"H–H": 1}, "made": {"N–H": 1}}, "neighbours_Å": "H 1.65, O 2.22, O 2.23", "guest's_Bader_charge_e": 1.29, "cell's_moment_μB": 5.0, "guest's_Hirshfeld_moment_μB": 4.69, "lowest_empty_level": {"over_the_film's_valence_edge_eV": 3.67, "share_on_the_guest": 0.84}, "film's_strain_energy_eV": 6.41, "atoms_within_3.6_Å_of_the_guest_xyz": "H -0.17 -1.42 0.81; O 2.10 0.64 -0.36; O -0.03 2.14 -0.62; N -0.98 1.18 2.23; H -2.55 -0.99 0.23; H -0.76 0.29 2.68; Si 1.62 2.19 -0.69; O -1.70 0.95 -2.05; N 0.08 -0.62 -3.00; C -3.12 -0.07 0.16; Si -2.56 1.25 1.45; O -1.80 -2.30 -1.62"}, "hops": [{"top_eV": 0.31, "neighbours_at_the_top_Å": "N 1.90, N 1.91, O 2.46", "next_site_eV": -0.02, "neighbours_there_Å": "N 1.95, N 1.96, H 2.21", "guest_moves_Å": 2.3, "film's_largest_move_Å": 1.2, "lesser_sites_passed": 1}, {"top_eV": 1.25, "neighbours_at_the_top_Å": "H 1.76, H 1.83, N 1.94", "next_site_eV": 0.63, "neighbours_there_Å": "H 1.65, N 2.01, N 2.32", "guest_moves_Å": 0.6, "film's_largest_move_Å": 3.0}, {"top_eV": 0.83, "neighbours_at_the_top_Å": "H 1.64, N 1.97", "next_site_eV": 0.18, "neighbours_there_Å": "H 1.63, N 2.02, O 2.19", "guest_moves_Å": 1.5, "film's_largest_move_Å": 2.2}, {"top_eV": 1.09, "neighbours_at_the_top_Å": "H 1.64, O 2.25, O 2.39", "next_site_eV": 0.77, "neighbours_there_Å": "H 1.63, O 2.12, O 2.14, O 2.45", "guest_moves_Å": 3.6, "film's_largest_move_Å": 3.6}, {"top_eV": 1.27, "neighbours_at_the_top_Å": "H 1.65, O 2.23, O 2.29, O 2.40", "next_site_eV": 1.03, "neighbours_there_Å": "H 1.66, O 2.18, O 2.23, O 2.32", "guest_moves_Å": 2.5, "film's_largest_move_Å": 1.3}, {"top_eV": 1.49, "neighbours_at_the_top_Å": "H 1.65, O 2.22, O 2.23", "next_site_eV": 1.31, "neighbours_there_Å": "H 1.65, O 2.30, N 2.31, O 2.31, O 2.39", "guest_moves_Å": 3.9, "film's_largest_move_Å": 3.2, "lesser_sites_passed": 1}], "film's_bonds_changed_at_the_end": {"broken": {"H–H": 1}, "made": {"N–H": 1}}, "lasting_change_in_the_film_eV": -3.85}}, "cell 2": {"search": "202 pulls and 14 bands met 58 sites and 13 converged saddles, in 6,948 force calls, of which the last 3,738 gained little or nothing.", "barrier_eV": {"r²SCAN": 2.27, "r²SCAN+rVV10": 2.26, "PBEsol": 2.26, "HSE06": 2.42, "DD-PBE0": 2.4}, "r²SCAN": {"lowest_site": {"film's_bonds_changed": {"broken": {"N–H": 1}}, "neighbours_Å": "H 1.68, N 2.02, N 2.31", "guest's_Bader_charge_e": 1.25, "cell's_moment_μB": 5.0, "guest's_Hirshfeld_moment_μB": 4.67, "highest_filled_level": {"over_the_film's_valence_edge_eV": 0.94, "share_on_the_guest": 0.42}, "lowest_empty_level": {"over_the_film's_valence_edge_eV": 3.99, "share_on_the_guest": 0.73}, "film's_strain_energy_eV": 5.59, "atoms_within_3.6_Å_of_the_guest_xyz": "H -0.09 1.42 -0.90; N -0.31 -1.93 -0.53; N 1.34 0.60 1.78; O 0.81 -2.03 1.77; H 2.15 1.11 1.44; H 1.62 1.45 -1.86; O -1.09 0.84 2.73; Si 0.34 -3.04 0.59; Si -1.25 -2.18 -1.89; Si 1.75 -0.98 2.49; Si 0.33 1.62 2.82"}, "highest_top": {"distance_from_the_lowest_site_Å": 7.6, "film's_bonds_changed_since_then": "none", "neighbours_Å": "H 1.63, O 2.07", "guest's_Bader_charge_e": 1.23, "cell's_moment_μB": 5.0, "guest's_Hirshfeld_moment_μB": 4.71, "lowest_empty_level": {"over_the_film's_valence_edge_eV": 3.26, "share_on_the_guest": 0.81}, "film's_strain_energy_eV": 5.92, "atoms_within_3.6_Å_of_the_guest_xyz": "H 0.83 -1.39 0.20; O -1.81 0.58 0.82; O 0.57 1.59 -2.15; H 2.29 1.37 0.60; Si -1.37 2.25 1.06; H 1.76 -0.33 2.24; N -0.18 1.99 2.12; O -1.81 0.92 -2.18; Si 0.90 2.75 -0.99; N -0.71 3.08 -0.34; O -2.96 -0.94 -0.66; Si -3.07 -0.46 0.88; C 2.40 2.28 0.01"}, "hops": [{"top_eV": 2.11, "neighbours_at_the_top_Å": "H 1.64, O 2.31, O 2.38", "next_site_eV": 1.76, "neighbours_there_Å": "H 1.65, O 2.17, O 2.27, O 2.33", "guest_moves_Å": 3.9, "film's_largest_move_Å": 1.5}, {"top_eV": 2.05, "neighbours_at_the_top_Å": "H 1.65, O 2.15, O 2.59", "next_site_eV": 1.47, "neighbours_there_Å": "H 1.65, O 2.11, O 2.23, O 2.29", "guest_moves_Å": 3.2, "film's_largest_move_Å": 2.4}, {"top_eV": 2.27, "neighbours_at_the_top_Å": "H 1.63, O 2.07", "next_site_eV": 1.85, "neighbours_there_Å": "H 1.64, O 2.23, O 2.25, O 2.42, O 2.51", "guest_moves_Å": 3.7, "film's_largest_move_Å": 2.6, "lesser_sites_passed": 2}, {"top_eV": 2.05, "neighbours_at_the_top_Å": "H 1.62, O 2.12, O 2.50", "next_site_eV": 1.75, "neighbours_there_Å": "H 1.65, O 2.17, O 2.19, O 2.32", "guest_moves_Å": 1.8, "film's_largest_move_Å": 0.6}, {"top_eV": 2.25, "neighbours_at_the_top_Å": "H 1.62, O 2.12, O 2.20, O 2.51", "next_site_eV": 1.85, "neighbours_there_Å": "H 1.61, O 2.12, O 2.15, O 2.24", "guest_moves_Å": 2.7, "film's_largest_move_Å": 5.1}], "film's_bonds_changed_at_the_end": "none", "lasting_change_in_the_film_eV": 2.23}}, "cell 3": {"search": "16 paths that a learned potential proposed, 324 pulls (23 of them drawing together atoms of the film that had lost a bond) and 13 bands met 124 sites and 52 converged saddles, in 14,273 force calls, of which the last 7,077 gained little or nothing.", "barrier_eV": {"r²SCAN": 2.85, "r²SCAN+rVV10": 2.8, "PBEsol": 2.73, "HSE06": 2.83, "DD-PBE0": 3.04}, "r²SCAN": {"lowest_site": {"film's_bonds_changed": {"broken": {"Si–C": 1}}, "neighbours_Å": "C 2.04, O 2.29, Si 2.45", "guest's_Bader_charge_e": 1.08, "cell's_moment_μB": 5.0, "guest's_Hirshfeld_moment_μB": 4.7, "highest_filled_level": {"over_the_film's_valence_edge_eV": 1.25, "share_on_the_guest": 0.27}, "lowest_empty_level": {"over_the_film's_valence_edge_eV": 4.13, "share_on_the_guest": 0.7}, "film's_strain_energy_eV": 2.81, "atoms_within_3.6_Å_of_the_guest_xyz": "C 0.60 -0.96 -1.70; O -1.35 1.64 -0.86; Si 0.36 1.70 1.72; H 0.67 -2.03 -1.47; H -0.15 -0.87 -2.50; O -2.95 -0.27 -0.54; O -1.65 -2.03 1.72; Si -2.57 0.85 -1.66; O -1.09 2.57 1.61; Si 2.20 -0.53 -2.43; O -2.01 0.33 2.68; Si -2.02 2.73 0.30; O 1.24 3.03 1.25; O 0.58 1.18 3.30"}, "highest_top": {"distance_from_the_lowest_site_Å": 4.0, "film's_bonds_changed_since_then": {"made": {"Si–C": 1}}, "neighbours_Å": "none (the nearest is H at 2.47)", "guest's_Bader_charge_e": 0.36, "cell's_moment_μB": 5.0, "guest's_Hirshfeld_moment_μB": 4.92, "lowest_empty_level": {"over_the_film's_valence_edge_eV": 4.57, "share_on_the_guest": 0.69}, "film's_strain_energy_eV": 0.09, "atoms_within_3.6_Å_of_the_guest_xyz": "H -1.23 1.45 -1.58; O -1.84 -1.65 0.97; H -2.24 1.23 0.89; O 2.82 -0.21 0.42; O 1.52 1.51 -1.90; N 1.88 -2.44 -1.12; O 1.06 -0.75 -3.01; O 1.13 -0.72 3.01; N -1.13 2.06 -2.43; Si -2.39 -0.77 2.29; C -2.73 1.02 1.86; Si 3.20 -1.35 -0.73"}, "hops": [{"top_eV": 2.23, "neighbours_at_the_top_Å": "C 1.94, O 2.08, Si 2.42, Si 2.47", "next_site_eV": 0.24, "neighbours_there_Å": "C 2.04, O 2.15, Si 2.45", "guest_moves_Å": 0.9, "film's_largest_move_Å": 4.2}, {"top_eV": 2.85, "neighbours_at_the_top_Å": "none (the nearest is H at 2.47)", "next_site_eV": 2.46, "neighbours_there_Å": "none (the nearest is O at 3.15)", "guest_moves_Å": 7.2, "film's_largest_move_Å": 2.6, "lesser_sites_passed": 5}, {"top_eV": 2.84, "neighbours_at_the_top_Å": "O 2.38", "next_site_eV": 1.83, "neighbours_there_Å": "O 1.89, N 2.40, Si 2.46", "guest_moves_Å": 4.0, "film's_largest_move_Å": 2.4}], "film's_bonds_changed_at_the_end": {"broken": {"Si–O": 1}, "made": {"Si–C": 1}}, "lasting_change_in_the_film_eV": 0.0}}}, "doubts": ["Some of these results are doubtful; see the notes after them."], "notes_on_the_results": {"doubts": ["In cell 2 the guest leaves the film damaged, so a lower way probably exists, which may be a collective one."]}, "run_times": ["further relaxations at one charge, in r²SCAN at the searches' cutoff, in our DFT code, 3 runs (123 atoms): 151 to 198 s each on one H100.", "a stretch of the search for hops, in r²SCAN at the searches' cutoff, in our DFT code, 5 runs (123 atoms): 638 to 1,839 s each on one H100.", "searches for saddles and their ends with a learned potential, and not DFT, 4 runs (123 atoms): 252 to 548 s each on one shared H100.", "saddles from proposed paths, in r²SCAN at the searches' cutoff, in our DFT code, 2 runs (123 atoms): 202 to 656 s each on one H100.", "single points in r²SCAN, with the search for lower states, in our DFT code, 10 runs (122 to 123 atoms): 100 to 837 s each on 8 vCPUs (AMD EPYC 9755).", "single points in r²SCAN, then r²SCAN+rVV10, then PBEsol, with the search for lower states, in our DFT code, 8 runs (123 atoms): 225 to 373 s each on 8 vCPUs (AMD EPYC 9755).", "single points in HSE06, then DD-PBE0, with the search for lower states, in our DFT code, 8 runs (123 atoms): 28 to 48 s each on one H100.", "relaxations of the film with the guest taken out, in r²SCAN at the searches' cutoff, in our DFT code, 3 runs (122 atoms): 343 to 404 s each on 4 vCPUs (AMD EPYC 9755)."]}